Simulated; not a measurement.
{"formula": "CeAuIn", "space_group": "P-62m", "property": "optical response and colour of a metal", "method": {"name": "r²SCAN", "program": "dft", "known_error": "In our tests on 21 metals, its reflectance near 633 nm missed the measured one by 4 percentage points in the median, but by 19 to 28 in copper, TiN and AuAl₂, and in an earlier test by 38 in VN."}, "notes": ["The spectrum is that of independent particles, without local fields or spin–orbit coupling. The free electrons' damping isn't calculated, but taken as 0.1 eV. The transitions between bands are smeared by 0.1 eV, and their lifetimes, which would smooth peaks and dips, are left out.", "A reflectance is a flat surface's at normal incidence, and the colour is that of its mirror reflection in daylight. They and ε are means over polarisations. The film is free-standing and has that mean ε, and the sunlight is AM1.5G. The sphere is far smaller than the wavelength, and a value for a range is a mean over photon energy. The dip is the lowest clear local minimum from 390 to 750 nm, and its place is only rough.", "r²SCAN puts the filled d bands of Au too high, so any transitions from them begin too low, in a true metal by some tenths of an eV. These are the figures of the magnetic order that is given, and can change much with that order. The plasma energy and colour can be far off if the moments are false. Correlation, which makes the electrons of a narrow f band heavier, is left out, so the real plasma energies are probably lower. r²SCAN misplaces the f levels of Ce, so the transitions from or to them are unreliable.", "The lowest plasmon is taken as the first energy at which ε₁ rises through zero with an ε₂ under 2, or under 5 if that zero is sharp. The strongest peak of energy loss can lie far higher. Over 8 eV ε₁ often grazes zero, so the plasmon can be many eV wide, and another zero could have counted. Its energy hasn't been tested against measurement.", "The remaining notes are on the crystal's structure and ground state.", "r²SCAN leaves the 4f electron of trivalent Ce at the Fermi level, which can make an insulator a metal. A partly filled 4f shell has several states in r²SCAN, and a calculation can end in one that is up to 0.1 eV per atom above the lowest.", "r²SCAN can give a metal moments that are too large, or that the real one lacks, and can choose the wrong order."], "caution": "The crystal's structure or ground state is in some doubt; see the notes after the results.", "values": {"unscreened_plasma_energy_of_free_electrons_eV": 2.6, "least_unscreened_plasma_energy_over_polarisations_eV": 1.96, "polarisation_of_plasmon_and_onset": "along c", "lowest_plasmon_eV": 12.33, "interband_onset_eV": null, "reflectance_percent": {"450 nm": 46, "550 nm": 51, "633 nm": 59, "650 nm": 59}, "permittivity_at_633_nm": {"ε1": -4.5, "ε2": 23}, "dip_in_reflectance": {"wavelength_nm": 430, "reflectance_percent": 45}, "interband_ε2": {"0.5 eV": 32, "0.75 eV": 32, "1 eV": 40, "1.25 eV": 40, "1.5 eV": 29, "2 eV": 21, "3 eV": 14, "5 eV": 6.8}, "plasmonic_quality_−ε1/ε2_at_633_nm": 0.19, "colour_CIELAB": {"L*": 78, "a*": 3, "b*": 6, "C*": 7}, "sunlight_absorbed_by_an_opaque_piece_percent": 44, "daylight_through_a_10_nm_film_percent": 26, "width_of_hyperbolic_range_eV": 0.0, "absorption_of_a_small_sphere_in_water_um2_per_um3": {"400 to 700 nm": 16, "700 to 1350 nm": 4.3}, "mean_interband_ε2_from_800_to_2500_nm": 35}, "structure": {"cell": {"a": 7.766, "c": 4.269}, "sites": [["Ce", "3f", 0.4146, 0, 0], ["Au", "1a", 0, 0, 0], ["Au", "2d", "1/3", "2/3", 0.5], ["In", "3g", 0.7523, 0, 0.5]], "relaxed_in": "r²SCAN", "starting_structure": "a measured one from the Crystallography Open Database"}, "ground_state": {"method": "r²SCAN", "program": "dft", "energy_above_hull_meV_per_atom": 0, "magnetic_order": "ferromagnetic", "kind_of_order_is_decided_in_this_method": false}, "notes_on_the_results": {"notes": ["The free electrons' plasma energy is 2.60 eV (2.0 across c and 3.6 along c). The plasmon is given for light polarised along c, where the crystal conducts best. That polarisation's ε₁ first rises through zero at 0.65 eV, but with an ε₂ of 33 that is too damped to count as a plasmon. The lowest zero that is sharp, or has little loss, is the plasmon at 12.33 eV.", "Up to 8 eV, the mean ε₂ of the transitions between bands has a local peak of 41 at 1.1 eV. For light polarised along c, the ε₂ of the transitions between bands is already over 1 at 0.3 eV, the lowest energy that is looked at, so no onset is given. A clear window, in which it stays under 1 just above the plasmon, is looked for only where the plasmon lies under 5 eV.", "At 633 nm, by axis, ε is −6.3 + 26i across c and −0.91 + 17i along c. Depending on the polarisation, it reflects 63% across c and 52% along c, a contrast of 10 points by the unrounded values.", "The absorption of a small sphere of it in water has no strong, clear peak between 0.5 and 5 eV, but rises to 78 μm² per μm³ by 5 eV. The sphere's plasmon needs ε₁ near −3.5 and a small ε₂.", "From 3.07 eV to 3.95 eV, ε₁ is negative for one polarisation and positive for another, and that is the widest of several such stretches. But to count as hyperbolic it has to be larger in size than ε₂ in both, and no such range is 0.05 eV wide. Within that stretch it comes nearest at 3.26 eV, where ε is −4.1 + 16i across c and 3.0 + 12i along c.", "The remaining notes are on the crystal's structure and ground state.", "One compound that might be among its lowest competing phases, Ce₂Au₃In₅ (space group Pnma, with 80 atoms in its primitive cell), went uncalculated, so the energy above the hull may be too low.", "The magnetic order is undecided, since the lowest states are too close to rank with confidence.", "The magnetic order is in doubt, since the runs that ranked the orders may have filled the orbitals differently."]}, "run_times": {"this_property": ["r²SCAN single point with independent-particle optics (9 atoms, 588 k-points, 98 empty bands, spin-polarised): 23 min on 16 vCPUs (AMD EPYC)."]}}